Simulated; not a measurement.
{"formula": "CsThS2F", "space_group": "P2_1/m", "property": "band gap under pressure", "method": {"name": "r²SCAN+rVV10, from cells of slightly less and more volume with the shape and atoms relaxed, at 0 K", "program": "dft", "known_error": "In our tests of r²SCAN on nine mostly stiff crystals without moments, the gap's dE/d ln V was on average 1.0 eV from the measured one and its dE/dP 7 meV per GPa, though a soft crystal's error per GPa can be many times that."}, "notes": ["The slopes leave out spin–orbit coupling, which can change them.", "The remaining notes are on the crystal's structure and ground state.", "The gap in r²SCAN+rVV10 is typically 20 to 30% too narrow, by our tests."], "structure": {"cell": {"a": 8.255, "b": 4.214, "c": 9.334, "beta": 107.63}, "sites": [["Cs", "2e", 0.2134, 0.25, 0.3045], ["Th", "2e", 0.3184, 0.25, 0.8218], ["S", "2e", 0.6739, 0.25, 0.9691], ["S", "2e", 0.6729, 0.25, 0.3649], ["F", "2e", 0.0432, 0.25, 0.7702]], "relaxed_in": "r²SCAN+rVV10", "starting_structure": "a calculated one from the Alexandria database"}, "values": {"gap_slope_with_pressure_meV_per_GPa": -47.1, "gap_slope_with_log_volume_eV": 1.23, "least_direct_gap_slope_with_log_volume_eV": 1.2, "hydrostatic_bulk_modulus_GPa": 26.1}, "ground_state": {"method": "r²SCAN+rVV10", "program": "dft", "energy_above_hull_meV_per_atom": 37, "band_gap_eV": 3.35, "band_gap_with_spin_orbit_eV": 3.34, "magnetic_order": "none"}, "notes_on_the_results": {"notes": ["With 2% less and more volume (steps of 0.02 in ln V), and the shape and atoms relaxed, the pressure changes by +0.55 and −0.50 GPa, which is a bulk modulus of 26.1 GPa. Each 1% of volume changes a by 0.48%, b by 0.09% and c by 0.43%, and the angles too.", "The r²SCAN+rVV10 gap changes by −25 meV when squeezed and by +24 meV when stretched, so dE/d ln V is 1.23 eV and dE/dP is −47.1 meV per GPa.", "The least direct gap changes by −25 meV when squeezed and by +23 meV when stretched, so its dE/d ln V is 1.20 eV and its dE/dP is −45.9 meV per GPa."]}, "run_times": {"this_property": ["r²SCAN+rVV10 relaxation in a fixed cell, 9 runs (10 atoms, 140 k-points): from 11 s (1 step) to 47 s (6 steps) on 16 vCPUs (Intel Xeon), summing to 3.8 min.", "r²SCAN+rVV10 single point with band energies, 3 runs (10 atoms): from 10 s (36 k-points, bands at 48 k-points) to 11 s (32 k-points, bands at 48 k-points) on 16 vCPUs (Intel Xeon), summing to 31 s.", "Together these used 69 vCPU-minutes."]}}